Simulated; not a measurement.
{"formula": "CaMg9Zn3", "space_group": "C2/m", "property": "plasma frequency and Fermi velocity", "method": {"name": "r²SCAN", "program": "The DFT code and BoltzTraP2 26.3.1", "known_error": "In our tests on 28 metals, its plasma frequencies missed the measured ones by 13% in the median and were mostly too high, most of all in the magnets Fe and FeSn, at 1.7 and 2.6 times the measured."}, "notes": ["BoltzTraP2 interpolated the bands from 13663 irreducible k-points. The sums over the Fermi surface are at 300 K, without spin–orbit coupling. The plasma frequency is Drude's, unscreened. All electrons are taken to have one mean free path λ, which isn't calculated. Correlations that make electrons heavier are left out."], "values": {"plasma_frequency_eV": 5.04, "rms_fermi_velocity_1e5_m_per_s": 7.63, "resistivity_times_mean_free_path_1e-16_ohm_m2": 15.9, "lowest_plasma_frequency_eV": 4.69, "highest_plasma_frequency_eV": 5.57, "resistivity_times_mean_free_path_along_best_axis_1e-16_ohm_m2": 13.8, "resistivity_times_mean_free_path_along_worst_axis_1e-16_ohm_m2": 17.5}, "structure": {"cell": {"a": 5.57, "b": 14.1, "c": 7.484, "beta": 110.39}, "sites": [["Ca", "2a", 0, 0, 0], ["Mg", "2c", 0, 0, 0.5], ["Mg", "8j", 0.0967, 0.3904, 0.2115], ["Mg", "8j", 0.167, 0.1783, 0.3414], ["Zn", "2d", 0, 0.5, 0.5], ["Zn", "4e", 0.25, 0.25, 0]], "relaxed_in": "r²SCAN", "starting_structure": "a calculated one from the Alexandria database"}, "ground_state": {"method": "r²SCAN", "program": "dft", "energy_above_hull_meV_per_atom": 8, "magnetic_order": "none"}, "notes_on_the_results": {"notes": ["The plasma frequency is 5.57 eV at 2° from a, 4.81 at 2° from the normal to the ab plane and 4.69 along b, with a root mean square of 5.04. On their own k-mesh, these sums have 0.35 states per eV and atom at the Fermi level.", "The resistivity times λ is 13.8 × 10⁻¹⁶ Ω m² along a, 16.9 normal to the ab plane and 17.5 along b, with a harmonic mean of 15.9."]}, "run_times": {"this_property": ["r²SCAN single point with band energies, 17 runs (13 atoms, 192 k-points): from 13 s (bands at 223 k-points) to 2.5 min (bands at 2,300 k-points) on 16 vCPUs, summing to 13 min.", "BoltzTraP2, band interpolation and Boltzmann transport, 4 runs (13 atoms, 7 bands): from 9 s (97 irreducible k-points) to 25 s (1,646 irreducible k-points) on 4 vCPUs (AMD EPYC), summing to 60 s.", "BoltzTraP2, band interpolation and Boltzmann transport, 2 runs (13 atoms, 7 bands): 81 s (4,599 irreducible k-points) and 4.6 min (13,663 irreducible k-points) on 32 vCPUs (AMD EPYC).", "Together these used 6.8 vCPU-hours."]}}